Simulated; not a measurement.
{"formula": "SrBi2IrO6", "space_group": "P2_1/c", "property": "altermagnetism and spin splitting", "method": {"name": "r²SCAN", "program": "dft", "known_error": "Its classing of a given order agreed with a second analysis for all 137 antiferromagnets in our tests, so it is as sure as the calculated order and structure."}, "notes": ["In the calculated order, spins are opposed in all of the Ir–Ir pairs at 5.64 Å and in none at 5.88 Å. The real crystal's pattern can be another.", "The values leave out spin–orbit coupling.", "The remaining notes are on the crystal's structure and ground state.", "The magnetic orders were compared without spin–orbit coupling, which is strong on Ir, and can change which is lowest.", "r²SCAN can choose the wrong magnetic order, or give one to a crystal that really has none."], "caution": "The crystal's structure or ground state is in some doubt; see the notes after the results.", "values": {"is_altermagnet": false, "largest_spin_moment_within_a_sphere_μB": 0.46, "best_other_order_less_best_altermagnet_meV_per_magnetic_atom": -4.2}, "structure": {"cell": {"a": 5.643, "b": 6.397, "c": 9.87, "beta": 123.76}, "sites": [["Sr", "2a", 0, 0, 0], ["Bi", "4e", 0.2244, 0.0568, 0.7179], ["Ir", "2d", 0.5, 0, 0.5], ["O", "4e", 0.1673, 0.0954, 0.2843], ["O", "4e", 0.1916, 0.6494, 0.0125], ["O", "4e", 0.4109, 0.2315, 0.6014]], "relaxed_in": "r²SCAN", "starting_structure": "a calculated one from the Alexandria database"}, "ground_state": {"method": "r²SCAN", "program": "dft", "energy_above_hull_meV_per_atom": 65, "magnetic_order": "antiferromagnetic"}, "notes_on_the_results": {"notes": ["It isn't an altermagnet, since a translation takes one spin's atoms to the other's, which makes the two spins' bands the same at every k-point. Of the orders that were searched, the best altermagnet lies 4.2 meV per Ir higher. That compares the best order of each sort on the structure and k-points of the search's rougher runs, and so leaves out what each gains by relaxing.", "The remaining notes are on the crystal's structure and ground state.", "The ground state's band edges weren't searched for again with spin–orbit coupling, so its gap with that may be too wide.", "Without a U, the gap in r²SCAN of a compound with moments on an open d shell can be several times too narrow."]}}